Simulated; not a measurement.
{"formula": "La2MgSn2", "space_group": "P4/mbm", "property": "plasma frequency and Fermi velocity", "method": {"name": "r²SCAN", "program": "The DFT code and BoltzTraP2 26.3.1", "known_error": "In our tests on 28 metals, its plasma frequencies missed the measured ones by 13% in the median and were mostly too high, most of all in the magnets Fe and FeSn, at 1.7 and 2.6 times the measured."}, "notes": ["BoltzTraP2 interpolated the bands from 469 irreducible k-points. The sums over the Fermi surface are at 300 K, without spin–orbit coupling. The plasma frequency is Drude's, unscreened. All electrons are taken to have one mean free path λ, which isn't calculated. Correlations that make electrons heavier are left out."], "structure": {"cell": {"a": 7.984, "c": 4.763}, "sites": [["La", "4g", 0.1758, 0.6758, 0], ["Mg", "2b", 0, 0, 0.5], ["Sn", "4h", 0.3726, 0.8726, 0.5]], "relaxed_in": "r²SCAN", "starting_structure": "a calculated one from the Alexandria database"}, "values": {"plasma_frequency_eV": 2.2, "rms_fermi_velocity_1e5_m_per_s": 3.59, "resistivity_times_mean_free_path_1e-16_ohm_m2": 38.3, "lowest_plasma_frequency_eV": 2.08, "highest_plasma_frequency_eV": 2.41, "resistivity_times_mean_free_path_along_best_axis_1e-16_ohm_m2": 33.4, "resistivity_times_mean_free_path_along_worst_axis_1e-16_ohm_m2": 41.4}, "ground_state": {"method": "r²SCAN", "program": "dft", "energy_above_hull_meV_per_atom": 0, "magnetic_order": "none"}, "notes_on_the_results": {"notes": ["The plasma frequency is 2.08 eV in the ab plane and 2.41 along c, with a root mean square of 2.20. On their own k-mesh, these sums have 0.44 states per eV and atom at the Fermi level.", "The resistivity times λ is 41.4 × 10⁻¹⁶ Ω m² in the ab plane and 33.4 along c, with a harmonic mean of 38.3."]}, "run_times": {"this_property": ["r²SCAN single point with band energies (10 atoms, 144 k-points, bands at 36 k-points): 20 s on 4 vCPUs (AMD EPYC).", "r²SCAN single point with band energies, 6 runs (10 atoms, 144 k-points): from 10 s (bands at 80 k-points) to 21 s (bands at 320 k-points) on 16 vCPUs (AMD EPYC), summing to 1.7 min.", "BoltzTraP2, band interpolation and Boltzmann transport, 4 runs (10 atoms, 6 bands): from 2 s (36 irreducible k-points) to 3 s (469 irreducible k-points) on 4 vCPUs (Intel Xeon), summing to 9 s.", "Together these used 29 vCPU-minutes."]}}